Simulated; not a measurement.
{"step": "Al(N(CH3)2)Cl* → AlCl* + N(CH3)2*", "face": "Al₃Ta(110)", "about": "Part of a network of reactions for the thermal atomic layer deposition of Al3Ta on itself. The slab was cut from the crystal at rev-vdW-DF2's lattice (a = 3.846, c = 8.550 Å), and is 8.1 Å thick, with its lowest 57% of atoms held and Al outermost. In rev-vdW-DF2 it had the lowest surface energy of 23 endings of 9 low-index faces that aren't polar, each in its smallest cell, at chemical potentials midway between those of the film's equilibria with its two neighbouring solids. In rev-vdW-DF2's tests of this slab with Cl, CO and an adatom, a finer k-mesh than the energies' moved an energy of adsorption by up to 0.01 eV (0.7%), a wider cell (where the site was the same) by 0.01 eV (0.6%), and more held layers by 0.04 eV (2.3%), where the percentages are of those energies' mean size.", "method": "Plane-wave PAW DFT in our DFT code. rev-vdW-DF2 made the structures and vibrations, from starts that learned potentials proposed, and r²SCAN+rVV10, optB88-vdW and RPBE are single points on those structures. optB88-vdW is close kin to rev-vdW-DF2, so their agreement shows little, and RPBE has no dispersion, so it binds large fragments too weakly. A star marks what is adsorbed. Each fragment is alone in its cell on a clean face, where a film that grows is crowded and rough. Energies are electronic, with no zero-point energy unless they say so. The slab is Al66Ta18, with its lowest 48 atoms held, in a cell of 1.40 nm² by 25 Å, with a dipole correction. Its k-mesh is 2×2 shifted for structures and 3×3 for energies, which are extrapolated from a Gaussian smearing of 0.2 eV. Each energy had a search for lower electronic states. rev-vdW-DF2's also tested for a magnet, and the other methods have spin only where it found one. Wavenumbers are with the slab held still, so by the reduced mass the stretch of a bond to one of its atoms is too low, by up to about half where that atom is much the lighter. Reactants and products are each at their lowest found, and apart, from runs that aren't among those timed here. Atoms count as bonded within 1.22 times the sum of their covalent radii plus 0.1 Å, and hollows of different stacking aren't told apart.", "search": "The learned potential PET-MAD began 18 scans and 40 guesses with the bonds half made, and refined the lowest, which it also tried at 24 other places. Another learned potential climbed from 32 copies of the lowest tops. DFT tried 4 of the lowest paths, and a lower one may exist. Moves between sites and conformers are taken to be faster than the step. One calculator jumped between all these structures, which is the likely cause of any warning on its trajectory's energy.", "known_errors": ["Against 15 barriers of small molecules on Ru, Rh, Ir and NiAl, derived from measurements (three are those of functionals that match molecular beams, one of them RPBE), the mean absolute error was 0.41 eV (46% of the mean size) in rev-vdW-DF2, 0.50 (55%) in r²SCAN+rVV10, 0.35 (39%) in optB88-vdW and 0.16 (18%) in RPBE. On average rev-vdW-DF2 put the 7 from the gas 0.56 eV (77%) too low, the 5 splittings on the surface 0.29 eV (31%) too low and the 3 recombinations 0.28 eV (22%) too high. In rev-vdW-DF2, 29 differences between them of over 0.2 eV (0.87 on average) were 58% off, and 86% had the right sign. So rev-vdW-DF2 missed our pass mark (0.2 eV and 25%, with differences under 50% off and 85% right in sign). RPBE met it. Trends between faces are barely tested. No measured case had a halogen, a precursor or a large ligand, or was on Mo or a silicide.", "In all 26 whole reactions that were checked against tabulated enthalpies (of metal halides, carbonyls and RuO₄), all four methods put the way from the gaseous precursor to the film too far uphill, by a mean 1.6 to 1.9 eV a molecule (47% to 57% of the mean size). Their spread doesn't show this error, and how it's shared among the steps is unknown.", "A random 162 steps were searched again on PET-MAD alone, about three times as hard and from another seed. In rev-vdW-DF2 its top was over 0.1 eV lower (about 14% of a typical barrier) in 24, and that much higher in 11. Only 10 of the lower ones were converged saddles that lead to the products, and those were at most 0.5 eV lower.", "As a test of the program alone, VASP made r²SCAN+rVV10 single points on the same structures for 1099 steps of smaller fragments without spin. Its barriers differed from our DFT code's by a mean 0.004 eV (0.6% of their mean size), and by at most 0.03."], "outcome": "The top is a saddle that was converged on DFT's forces, with a negative curvature along its mode. DFT relaxations from its two sides gave the structures before and after it. Those could stop at 0.05 eV/Å, so either may be a shelf and no true minimum.", "top_above_the_reactants_eV": {"rev-vdW-DF2": 1.13, "r²SCAN+rVV10": 1.24, "optB88-vdW": 1.13, "RPBE": 1.07, "range": "0.17 eV, 15% of their mean size (0.11 eV without RPBE)"}, "reaction_energy_eV": {"rev-vdW-DF2": 0.66, "r²SCAN+rVV10": 0.79, "optB88-vdW": 0.66, "RPBE": 0.6, "range": "0.19 eV, 28% of their mean size (0.13 eV without RPBE)", "signs": "agree"}, "rates": {"about": "By transition-state theory, at kT/h over the highest in free energy of the top and the two sides, with no tunnelling, diffusion or count of equivalent paths. Where two fragments meet, a constant is per site, and is to be multiplied by both coverages. The adsorbate's atoms vibrate harmonically on a rigid slab, with imaginary modes and those under 50 cm⁻¹ raised to that, which understates the entropy of what is loosely bound.", "°C": [200, 300, 400], "forward": {"rev-vdW-DF2_zero_point_change_to_the_top_eV": -0.04, "rev-vdW-DF2_prefactor_over_the_top_at_300_°C_per_s": "1.5e+13", "log10_rate_constant_per_s": {"rev-vdW-DF2": [1.6, 3.7, 5.1], "r²SCAN+rVV10": [0.4, 2.7, 4.3], "optB88-vdW": [1.5, 3.6, 5.1], "RPBE": [2.2, 4.1, 5.5], "range": [1.8, 1.4, 1.2], "range_without_RPBE": [1.2, 1.0, 0.8]}}, "backward": {"rev-vdW-DF2_zero_point_change_to_the_top_eV": -0.03, "rev-vdW-DF2_prefactor_over_the_top_at_300_°C_per_s": "1.1e+13", "log10_rate_constant_per_s": {"rev-vdW-DF2": [8.4, 9.2, 9.8], "r²SCAN+rVV10": [8.5, 9.3, 9.9], "optB88-vdW": [8.3, 9.2, 9.8], "RPBE": [8.2, 9.1, 9.7], "range": [0.3, 0.2, 0.2], "range_without_RPBE": [0.2, 0.1, 0.1]}}}, "in_rev-vdW-DF2": {"apart": {"Al(N(CH3)2)Cl*": "Al to 4 Al and 1 Ta; N to 1 Al", "AlCl*": "Al to 4 Al and 1 Ta", "N(CH3)2*": "N to 2 Al"}, "along_the_path": {"before": {"eV_against_the_top_on_the_structures_mesh": -1.15, "parting_Al1–N6_Å": 1.95, "bonded": "Al to 4 Al and 1 Ta; N to 1 Al"}, "top": {"eV_against_the_top_on_the_structures_mesh": 0.0, "parting_Al1–N6_Å": 2.92, "bonded": "Al to 3 Al and 1 Ta; N to 1 Al"}, "after": {"eV_against_the_top_on_the_structures_mesh": -0.54, "parting_Al1–N6_Å": 3.8, "bonded": "Al to 4 Al and 1 Ta; N to 2 Al"}}, "at_the_top": {"bonds_to_the_slab_Å": {"Al1–Ta(s)": [2.61], "Al1–Al(s)": [2.61, 2.78, 3.02], "N6–Al(s)": [1.91]}, "own_bonds_Å": {"C2–N6": 1.46, "N6–C7": 1.47, "Al1–Cl11": 2.13}, "bader_charge_e": -0.79, "bader_charges_e": {"Al1": 0.81, "C2": 0.31, "N6": -1.4, "C7": 0.31, "Cl11": -0.81}, "work_function_eV": {"clean": 4.01, "with_it": 4.14}, "d_band_centre_of_the_bonded_atoms_when_clean_eV": 0.47, "largest_move_of_a_slab_atom_Å": 0.22, "wavenumbers_cm-1": "186i 47 51 75 118 131 152 163 183 222 235 260 263 472 522 914 1032 1069 1110 1127 1217 1385 1404 1412 1425 1440 1460 2871 2875 2917 2924 2961 2976", "structure_Å": "Al1 0.00 0.00 1.32; C2 -2.95 -0.36 2.58; H3 -2.37 -0.09 3.48; H4 -4.00 -0.53 2.91; H5 -2.96 0.50 1.90; N6 -2.41 -1.54 1.92; C7 -2.32 -2.67 2.86; H8 -1.58 -2.46 3.65; H9 -2.01 -3.59 2.33; H10 -3.30 -2.86 3.34; Cl11 0.40 0.56 3.33; Ta(s) -0.32 0.33 -1.25; Al(s) 1.13 -2.02 0.11; Al(s) -1.71 -1.86 0.17; Al(s) 1.07 2.47 -0.03"}}, "run_times": ["a search for a fragment's poses with the learned potential PET-MAD (95 atoms): 732 s on 16 vCPUs (AMD EPYC).", "a search for a step's saddles with the learned potential PET-MAD (95 atoms): 653 s on 16 vCPUs (AMD EPYC).", "rev-vdW-DF2 search for a saddle and its ends in our DFT code, with the learned potential PET-MAD choosing the steps, 2 runs (95 atoms): 928 to 1,052 s each on 16 vCPUs (AMD EPYC, Intel Xeon).", "rev-vdW-DF2 relaxation of a slab in our DFT code (84 atoms): 35 s on 16 vCPUs (AMD EPYC).", "rev-vdW-DF2 single point on a slab in our DFT code, with a search for lower electronic states, 3 runs (84 to 95 atoms): 18 to 322 s each on 16 vCPUs (AMD EPYC).", "r²SCAN+rVV10 single point on a slab in our DFT code, with a search for lower electronic states, 2 runs (84 to 95 atoms): 126 to 141 s each on 16 vCPUs (AMD EPYC).", "optB88-vdW single point on a slab in our DFT code, with a search for lower electronic states, 2 runs (84 to 95 atoms): 29 to 73 s each on 16 vCPUs (AMD EPYC).", "RPBE single point on a slab in our DFT code, with a search for lower electronic states, 2 runs (84 to 95 atoms): 28 to 43 s each on 16 vCPUs (AMD EPYC).", "searches for saddles and their ends with a learned potential, and not DFT (95 atoms): 38 s on one shared H100.", "rev-vdW-DF2 force constants of an adsorbate by finite differences in our DFT code, 2 runs (95 atoms): 731 to 796 s each on 16 vCPUs (Intel Xeon)."]}